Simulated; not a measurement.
{"formula": "BiCu6O8Br", "space_group": "Fm-3m", "property": "magnetic ordering temperature, exchange couplings and magnons", "method": {"name": "r²SCAN linear response, with a classical Monte Carlo", "program": "The DFT code and UppASD 6.0.2", "known_error": "On insulators it came within a fifth of the measured ordering temperature for 10 of 16 in our first test, but within a quarter for only 3 of 11 in a second, where it gave 0.5 to 5 times the measured one."}, "notes": ["These values belong to the calculated collinear order, which may well not be the real one, and another order would have others.", "The spins are turned slightly, with all the electrons free to relax, and the energy is mapped on E = −Σ J e·e over pairs of unit vectors, so a positive J favours parallel spins.", "The response is on a k-mesh of 216 points, with 332 empty bands and a smearing of 0.1 eV.", "The response leaves out the U with which the crystal was relaxed.", "The Curie–Weiss temperature is much rougher than an ordering temperature, and can have the wrong sign where couplings compete.", "The values leave out spin–orbit coupling.", "The remaining notes are on the crystal's structure and ground state.", "In our tests on ten oxides and oxychlorides of divalent Cu, the gap in r²SCAN with a U missed measured ones by 0.4 eV on average, and was from 1.0 too narrow to 0.4 too wide.", "r²SCAN+U can choose the wrong magnetic order, or give one to a crystal that really has none.", "Where Cu is beyond divalent, the gap and the moments can be false: r²SCAN with a U gave both to LaCuO₃, whose films are paramagnetic metals (Wang et al., arXiv:2504.07369, 2025)."], "caution": "Some of these results are doubtful; see the notes after them.", "structure": {"cell": {"a": 9.256}, "sites": [["Bi", "4a", 0, 0, 0], ["Cu", "24d", 0, 0.25, 0.25], ["Br", "4b", 0.5, 0.5, 0.5], ["O", "32f", 0.1408, 0.1408, 0.1408]], "relaxed_in": "r²SCAN+U (U = 3 eV on Cu)", "starting_structure": "a calculated one, made by putting other elements into a structure from the Materials Project or the Crystallography Open Database and relaxing it with the learned potential PET-OMat"}, "values": {"neel_temperature_K": null}, "ground_state": {"method": "r²SCAN+U", "program": "dft", "energy_above_hull_meV_per_atom": 0, "magnetic_order": "antiferromagnetic"}, "notes_on_the_results": {"notes": ["Since this calculation closes the gap, none of the figures below is given as a value.", "In this calculation it is a metal, although the ground state has a gap, so what follows are a metal's couplings and may be far from the insulator's. Its spins are Cu 0.82 μB, with what they induce around them.", "The chief couplings in meV, each with the first atom's number of such neighbours and how their spins lie: Cu–Cu −5.72 (5.33 at 3.27 Å, opposed), −3.08 (2.67 at 3.27 Å, parallel), −4.94 to +3.73 (6 at 4.63 Å, 44% opposed), −0.62 to +1.33 (16 at 5.67 Å, 33% opposed), −0.31 to +0.29 (12 at 6.55 Å, 67% opposed), −0.10 to +0.30 (16 at 7.32 Å, 67% opposed).", "All of one atom's couplings add up to: Cu +31.9 meV. In such a sum each counts as positive where it favours this order. The model fades them out between 7 and 14 Å, and each sum is of the faded ones, though the chief couplings are given whole. Pairs that the crystal's symmetry relates have different couplings in this order, which no Heisenberg model on a rigid lattice would give. One cause may be that the order strains the cell, so that the pairs' lengths differ from those listed by up to 0.09 Å. The couplings are therefore averaged for all but the magnons, and then add up to: Cu +21.9 meV. In the model, parallel spins lie 35 meV per spin above this order, with the structure held.", "Cooled in UppASD, the model ends in a spiral or canted state, 0.66 meV per spin below this order. That gain is 5.7% of the cooled state's energy. In that state the Cu–Cu pairs at 3.27 Å that are parallel in this order have a mean cosine of −0.50, and the Cu–Cu pairs at 3.27 Å that are opposed in this order have a mean cosine of −0.50.", "In a classical Monte Carlo (UppASD) the cooled state orders at 38 K, against 90 K in mean field. That state isn't the collinear order that was calculated. Couplings from small turns may not hold so far from the calculated order, so they suggest only that turning some spins would lower it. Moments this small change their size as they turn, which the model leaves out, so the temperatures may be wrong by a factor of two or more. The Curie–Weiss temperature is −188 K.", "The remaining notes are on the crystal's structure and ground state.", "In its magnetic order, a distortion shifts atoms by up to 0.05 Å, which is averaged out in the structure that is given.", "The ground state's band edges weren't searched for again with spin–orbit coupling, so its gap with that may be too wide."]}, "run_times": {"this_property": ["r²SCAN single point (32 atoms, 36 k-points, spin-polarised, light settings): 68 s on 4 vCPUs (Intel Xeon).", "r²SCAN single point with exchange couplings (32 atoms, 216 k-points, spin-polarised): 57 min on 32 vCPUs (AMD EPYC).", "UppASD, classical Heisenberg Monte Carlo temperature scan with the model's ground state and spin waves (12 spins and 2,076 couplings per cell, supercells of some thousands of spins): 64 s on 16 vCPUs (Intel Xeon).", "Together these used 31 vCPU-hours."]}}